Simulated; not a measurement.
{"formula": "NaTlCu2F8", "space_group": "I422", "property": "magnetic ordering temperature, exchange couplings and magnons", "method": {"name": "r²SCAN+U (U = 3 eV on Cu) fit to collinear orders' energies, with a classical Monte Carlo", "program": "The DFT code and UppASD 6.0.2", "known_error": "Our tests had too few crystals with such spins to give its error."}, "notes": ["The couplings are from the energies of collinear orders, with the relaxed crystal held. 14 runs were made, in cells of up to 24 atoms. The k-meshes have 36 to 75 points.", "The Curie–Weiss temperature is much rougher than an ordering temperature, and can have the wrong sign where couplings compete.", "With the same couplings, quantum spins S would have mean-field and Curie–Weiss temperatures (S + 1)/S times as large as these classical ones.", "With a U the couplings and magnons may still be too strong. Classical spins order too low, which can hide that in the temperature.", "The values leave out spin–orbit coupling.", "The remaining notes are on the crystal's structure and ground state.", "In our tests on five chlorides and bromides, the gap in r²SCAN with a U was up to 1.5 eV too narrow. We have tested no fluoride, whose gap may be several eV too narrow.", "r²SCAN+U can choose the wrong magnetic order, or give one to a crystal that really has none.", "Where Cu is beyond divalent, the gap and the moments can be false: r²SCAN with a U gave both to LaCuO₃, whose films are paramagnetic metals (Wang et al., arXiv:2504.07369, 2025)."], "structure": {"cell": {"a": 5.324, "c": 10.22}, "sites": [["Na", "2a", 0, 0, 0], ["Tl", "2b", 0, 0, 0.5], ["Cu", "4d", 0, 0.5, 0.25], ["F", "16k", 0.1752, 0.3093, 0.6222]], "relaxed_in": "r²SCAN+U (U = 3 eV on Cu)", "starting_structure": "a calculated one, made by putting other elements into a structure from the Materials Project or the Crystallography Open Database and relaxing it with the learned potential PET-OMat"}, "values": {"neel_temperature_K": null}, "ground_state": {"method": "r²SCAN+U", "program": "dft", "energy_above_hull_meV_per_atom": 0, "magnetic_order": "antiferromagnetic"}, "notes_on_the_results": {"notes": ["Without a U, this fit gave KCuF₃ five times its measured temperature, so with spins on Cu none of the figures below is given as a value.", "They are fitted to E = −Σ J e·e over pairs of unit vectors, so a positive J favours parallel spins. There are 7 couplings, out to 7.4 Å, which take in those of longer bonds. Of the couplings, 2 are too small to tell from none, and taken as none. The fit misses the energies by 0.01 meV per spin, where those energies span 1.5 meV per spin. The spins are Cu 1.0 μB, by the orders' net moments.", "The chief couplings in meV, each with the first atom's number of such neighbours and how their spins lie: Cu–Cu +0.08 (4 at 3.76 Å, parallel), −0.10 (2 at 5.11 Å, opposed), +0.01 (4 at 5.32 Å, parallel), −0.30 (4 at 6.35 Å, opposed), −0.01 (4 at 7.38 Å, opposed).", "All of one atom's couplings add up to: Cu +1.81 meV. In such a sum each counts as positive where it favours this order. In the model, parallel spins lie 1.5 meV per spin above this order, with the structure held.", "In the model this order is stable against every small turn, so no spiral, canting or other order lies lower.", "In a classical Monte Carlo (UppASD) it orders at 5.5 K, against 7.0 K in mean field. The Curie–Weiss temperature is −4.3 K for these classical spins.", "Magnons, by UppASD's linear spin-wave theory without anisotropy: their band is 4.2 meV wide, and long waves travel at 2.3 km/s in the fastest direction and 1.3 in the slowest."]}, "run_times": {"this_property": ["r²SCAN+U single point, 11 runs (spin-polarised): from 7 s (12 atoms, 75 k-points) to 84 s (24 atoms, 36 k-points) on 4 vCPUs, summing to 8.1 min.", "r²SCAN+U single point, 3 runs (24 atoms, 50 k-points, spin-polarised): 17 to 22 s each on 16 vCPUs (Intel Xeon), summing to 59 s.", "UppASD, classical Heisenberg Monte Carlo temperature scan with the model's ground state and spin waves (4 spins and 36 couplings per cell, supercells of some thousands of spins): 21 s on 16 vCPUs (Intel Xeon).", "Together these used 54 vCPU-minutes."]}}